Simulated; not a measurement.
{"formula": "BaAgAuGeSe4", "space_group": "C2", "property": "electronic permittivity and Born charges", "method": {"name": "HSE06 perturbation theory, with the ions held, on the structure from r²SCAN+rVV10", "program": "dft", "known_error": "In our tests of HSE06 on 19 crystals without moments, the electronic permittivity was typically 2% from the measured one, and at worst 35% too low."}, "notes": ["The indices and the reflectance, at normal incidence, hold well below the gap and above the vibrations, and the polarisability is by Clausius and Mossotti's relation. A single permittivity is a mean over directions, and the single index and the reflectance follow from the mean electronic permittivity. The principal indices are listed lowest first, and the birefringence is their spread.", "Tensors have x along a and y in the plane of a and b, and a Born tensor is that of the atom at its site's listed position, with a row for each direction of the field. An element's sites are numbered in the structure's order.", "The structure's stability wasn't tested in HSE06.", "The values leave out spin–orbit coupling.", "The remaining notes are on the crystal's structure and ground state.", "r²SCAN+rVV10 puts Cu's and Ag's filled d levels too high, so such a compound's gap is typically 0.6 to 1.1 eV too narrow, and can close."], "caution": "Some of these results are doubtful; see the notes after them.", "structure": {"cell": {"a": 9.983, "b": 8.336, "c": 6.89, "beta": 131.18}, "sites": [["Ag", "2a", 0, 0, 0], ["Ba", "2b", 0, 0.6793, 0.5], ["Au", "2a", 0, 0.3456, 0], ["Ge", "2b", 0, 0.175, 0.5], ["Se", "4c", 0.1827, 0.3394, 0.8778], ["Se", "4c", 0.1869, 0.0111, 0.4899]], "relaxed_in": "r²SCAN+rVV10", "starting_structure": "a calculated one from the Open Quantum Materials Database"}, "values": {"electronic_permittivity": 6.83, "refractive_index": 2.61, "principal_refractive_indices": [2.481, 2.601, 2.753], "birefringence": 0.271, "reflectance_below_the_gap": 0.199, "electronic_polarisability_Å3_per_formula_unit": 34.0, "electronic_permittivity_tensor": [[7.1, 0, -0.4], [0, 6.16, 0], [-0.4, 0, 7.24]], "born_charges_e": [{"site": "Ag", "mean": 1.1, "tensor": [[1.3, 0, -0.1], [0, 0.83, 0], [0.04, 0, 1.18]]}, {"site": "Ba", "mean": 2.87, "tensor": [[2.81, 0, 0.4], [0, 3.17, 0], [0.42, 0, 2.63]]}, {"site": "Au", "mean": 0.66, "tensor": [[1.06, 0, -0.07], [0, 0, 0], [-0.02, 0, 0.94]]}, {"site": "Ge", "mean": 2.61, "tensor": [[2.51, 0, -0.69], [0, 2.76, 0], [-0.31, 0, 2.57]]}, {"site": "Se1", "mean": -1.73, "tensor": [[-1.51, -0.07, 0.22], [-0.25, -1.54, -0.05], [-0.19, -0.22, -2.15]]}, {"site": "Se2", "mean": -1.89, "tensor": [[-2.33, 0.21, 0.01], [0.08, -1.84, 0.23], [0.12, 0.05, -1.5]]}]}, "ground_state": {"method": "r²SCAN+rVV10", "program": "dft", "energy_above_hull_meV_per_atom": 9, "magnetic_order": "none"}, "notes_on_the_results": {"notes": ["Those differ slightly, which adds to the error of any difference between the runs, and can by itself fail a check.", "The field's first k-mesh was too coarse, so HSE06's response is from a finer one.", "Where the gap without exact exchange is narrow or closed, as it is here, HSE06's electronic permittivity can be far off."]}, "run_times": {"this_property": ["HSE06 single point (8 atoms, 45 k-points): 39 s on 16 vCPUs (Intel Xeon).", "HSE06 DFPT permittivity and Born charges with their ground state (8 atoms, 45 k-points): 17 min on 32 vCPUs (Intel Xeon).", "HSE06 DFPT permittivity and Born charges with their ground state (8 atoms, 180 k-points, further k-points of its own for the field's response): 10 min on 32 vCPUs (Intel Xeon).", "Together these used 15 vCPU-hours."]}}